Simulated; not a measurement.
{"material": "amorphous H₅₀B₂₀N₁₈C₁₂ at 2.376 g/cm³", "nominal_atomic_percent": {"B": 20.0, "C": 12.0, "H": 50.0, "N": 18.0}, "how_its_cells_were_made": "Learned potentials (NEPs) cooled 6 melts of about 155 atoms (starting temperature 4000 K) at 35 to 560 K/ps, at the stated density. Of several coolings of each, the amorphous one of lowest energy was annealed by the learned potential PET-MAD. The amorphous ones were 6 from NEP89. VASP, in r²SCAN+rVV10 without spin, then relaxed each glass's atoms at 0 K. Springs hindered gas molecules from forming while it was hot. The density is an input. So fast a quench leaves far more dangling bonds than a real film has, and the composition may really crystallise or unmix.", "remarks": ["Some of these results are doubtful; see the notes after them."], "cell": "Number 3 of 6. One cell's values scatter about the glass's.", "atoms_in_the_cell": {"B": 31, "C": 19, "H": 79, "N": 28}, "structure": {"method": "A learned potential's quench, last relaxed in r²SCAN+rVV10 by our DFT code.", "cubic_cell_side_angstrom": 8.977, "positions_angstrom": {"B": [[0.26, 2.95, 0.81], [2.11, 8.27, 7.38], [1.2, 7.49, 1.66], [8.67, 0.87, 0.35], [7.13, 5.71, 3.92], [3.66, 7.99, 2.52], [4.41, 1.93, 0.96], [7.78, 7.39, 5.14], [0.11, 2.83, 8.0], [3.86, 7.27, 0.05], [0.01, 5.12, 2.5], [6.8, 2.43, 1.19], [8.02, 8.09, 1.91], [8.96, 0.64, 6.99], [8.94, 1.23, 2.55], [5.07, 2.84, 8.57], [3.78, 4.82, 8.63], [5.89, 8.13, 3.84], [6.7, 5.18, 1.36], [4.89, 3.0, 3.99], [1.59, 2.95, 4.09], [5.98, 0.1, 6.06], [6.0, 7.39, 7.46], [3.07, 4.77, 3.37], [8.42, 3.52, 4.16], [3.45, 6.45, 6.81], [0.51, 5.18, 0.55], [8.45, 7.78, 8.11], [3.6, 8.64, 5.22], [4.7, 4.15, 6.45], [2.95, 4.03, 5.67]], "C": [[7.41, 6.73, 7.64], [1.54, 1.32, 2.44], [6.37, 6.13, 2.61], [8.88, 3.63, 6.75], [0.21, 7.85, 4.77], [2.41, 0.7, 4.86], [6.05, 5.45, 4.99], [5.66, 1.52, 1.82], [1.01, 6.67, 5.15], [8.06, 6.42, 6.35], [5.28, 1.56, 3.31], [2.05, 1.41, 6.13], [2.16, 7.7, 2.8], [6.59, 7.66, 2.5], [6.95, 1.65, 7.93], [8.37, 1.25, 3.97], [6.14, 4.53, 6.16], [0.57, 6.4, 6.53], [2.29, 1.67, 3.71]], "H": [[2.24, 6.28, 0.18], [3.52, 1.74, 8.09], [2.11, 3.36, 8.6], [2.05, 5.75, 1.64], [4.13, 2.11, 5.66], [4.29, 0.7, 6.83], [1.77, 2.15, 1.79], [7.79, 6.74, 4.04], [4.44, 0.91, 3.41], [3.48, 4.54, 0.77], [8.41, 3.48, 8.92], [0.48, 3.0, 3.57], [5.84, 0.5, 1.58], [8.5, 0.93, 5.98], [7.36, 5.86, 8.28], [6.49, 4.97, 7.07], [0.79, 5.9, 2.86], [2.46, 5.02, 2.44], [0.83, 0.67, 0.37], [1.87, 8.47, 3.45], [7.76, 0.42, 4.2], [3.32, 2.06, 1.38], [6.01, 5.28, 0.38], [0.51, 5.88, 4.62], [6.07, 3.66, 2.68], [4.34, 6.96, 4.19], [7.17, 1.96, 5.85], [1.72, 3.92, 1.83], [6.72, 2.5, 4.09], [1.41, 4.94, 4.58], [4.7, 3.18, 0.79], [3.42, 0.27, 8.73], [5.24, 6.92, 6.7], [8.62, 8.97, 2.49], [0.8, 4.03, 6.33], [5.87, 3.61, 4.11], [1.34, 2.22, 5.87], [4.99, 6.52, 1.55], [0.65, 4.91, 8.4], [5.11, 8.86, 8.68], [3.68, 3.15, 2.26], [0.96, 8.33, 0.94], [6.52, 0.76, 8.35], [6.38, 8.54, 7.15], [3.27, 1.95, 3.4], [0.36, 8.19, 3.79], [8.18, 4.4, 6.96], [5.76, 6.42, 5.35], [2.21, 8.52, 0.52], [2.86, 1.93, 6.61], [8.22, 8.58, 7.13], [7.03, 8.65, 0.25], [0.43, 8.61, 5.48], [2.05, 6.7, 4.98], [2.18, 6.81, 3.38], [7.53, 3.77, 2.48], [3.9, 0.04, 1.97], [5.69, 2.13, 6.46], [2.06, 0.55, 1.92], [3.55, 5.78, 3.72], [5.87, 8.08, 1.81], [3.54, 6.03, 1.75], [4.7, 4.36, 2.32], [7.84, 5.45, 5.97], [8.93, 7.3, 2.26], [8.44, 2.96, 6.06], [8.1, 6.54, 1.06], [1.18, 6.66, 8.33], [1.57, 0.07, 4.75], [5.83, 7.58, 0.5], [5.35, 5.98, 2.94], [4.06, 5.62, 5.1], [6.75, 3.69, 5.94], [0.99, 5.47, 6.87], [5.24, 5.12, 4.38], [6.04, 1.07, 3.9], [2.33, 3.73, 6.61], [0.25, 1.17, 4.61], [1.71, 1.69, 8.51]], "N": [[1.52, 6.24, 0.94], [2.88, 8.39, 8.75], [4.15, 3.1, 5.36], [3.44, 6.12, 8.2], [8.31, 1.91, 1.37], [4.62, 0.45, 5.91], [4.1, 3.81, 2.92], [6.54, 2.76, 8.67], [6.52, 1.57, 6.55], [8.25, 4.76, 3.72], [4.38, 7.94, 3.93], [1.43, 0.56, 7.08], [0.75, 4.06, 1.62], [8.01, 8.5, 0.44], [4.35, 3.86, 7.84], [2.11, 4.21, 4.42], [8.19, 5.55, 1.2], [6.6, 8.3, 5.03], [8.37, 1.52, 8.02], [4.04, 6.87, 1.51], [6.71, 3.76, 1.9], [3.71, 5.29, 5.98], [5.25, 7.82, 8.7], [0.88, 7.32, 7.66], [4.42, 1.49, 8.5], [3.04, 7.7, 6.35], [1.4, 2.65, 8.75], [7.68, 2.41, 4.39]]}}, "density": {"method": "It's an input.", "g_per_cm3": 2.38}, "pressure": {"method": "The static pressure at that density, in r²SCAN+rVV10 by our DFT code.", "known_error": "It was within 1.5 GPa of VASP's in 19 films. It depends on the quench, and isn't a prediction of a deposited film's stress.", "caution": "Some of these results are doubtful; see the notes after them.", "gpa": 41.5, "notes_on_the_results": {"caution": ["At this density the quenched network is strongly compressed, so the values below aren't those of a film that is free of stress."]}}, "thermal_conductivity": {"method": "Calculated by the harmonic theory of Allen and Feldman, in r²SCAN+rVV10 without spin, by our plane-wave PAW DFT code. That relaxed the cell's atoms again at its volume, to 0.003 eV/Å, and found its force constants by perturbation theory, at 500 eV and the k-point (¼, ¼, ¼). They were interpolated to 4×4×4 wavevectors, with the long-ranged forces of the Born charges. A mode's diffusivity sums its couplings to the others by the heat flux, and we gave that sum's delta function a Gaussian's standard deviation of 2.3 meV, which is four spacings of the lower half of the modes. The modes have Bose–Einstein statistics, and the structure is frozen at every temperature. Anharmonicity, the long free paths of sound waves, any electrons' heat and a film's interfaces are left out.", "known_error": "It failed its check, and can read far too low. For 17 films of silicon nitride, silicon and carbon at room temperature, it gave a median 0.7 of the measured value, and 0.4 to 1.0 for eight in ten. It told them apart no better than one constant does. Hydrogenated silicon came out at a third of the measured value, and a bulk diamond-like carbon at under a tenth. Three carbon films read 0.8 to 1.5 at room temperature, and 0.4 to 0.9 at 100 K.", "cautions": ["Some of these results are doubtful; see the notes after them."], "at_300_k_w_per_m_k": 1.42, "along_x_y_and_z_at_300_k_w_per_m_k": [1.41, 1.39, 1.44], "by_temperature_w_per_m_k": {"100 K": 0.429, "150 K": 0.734, "200 K": 1.0, "250 K": 1.23, "300 K": 1.42, "400 K": 1.71, "500 K": 1.92, "600 K": 2.07}, "notes_on_the_results": {"cautions": ["In this cell, halving or doubling the Gaussian changes the value at 100 K by 23%."]}}, "dielectric_response": {"method": "Perturbation theory in r²SCAN+rVV10 by our DFT code, on a shifted 2×2×2 mesh, with the ions' part from the harmonic modes at Γ. One soft mode can dominate that part in a cell.", "known_error": "These weren't checked against measurements, and defect levels in a quenched cell's gap can inflate them. In 16 cells the electronic constant was a median 7% above that of a method in VASP, and the static one 11%.", "electronic_dielectric_constant": 4.49, "static_dielectric_constant": 6.38, "mean_born_charges_e": {"B": 1.58, "C": -0.43, "H": 0.1, "N": -1.75}}, "notes_on_the_results": {"remarks": ["The cells together hold free molecules, which a real film might lose: 1 C2H6."]}, "run_times": ["r²SCAN+rVV10 relaxation, perturbation theory with a field and Allen–Feldman sums in our DFT code (157 atoms): 690 s on 16 vCPUs (AMD EPYC)."]}